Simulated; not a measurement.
{"film": "amorphous CaMgSi₂O₆", "gas": "H₂O", "bond": "Ca–O", "reaction": "Ca–O + H₂O → Ca–OH + H–O", "method": "Plane-wave PAW DFT in VASP 6.6.1, at Γ, in fixed periodic cells with one molecule and no spin. The learned potential PET-MAD, with D3(BJ), proposed paths from each bond's roomiest sides, chose the bonds that DFT repeats, and chose the optimiser's steps. r²SCAN+rVV10 converged every minimum and saddle on its own forces at 400 eV, and relaxed down both sides of each saddle. Vibrations, and the energies that an outcome or a doubt quotes, are also at those settings. The other energies are single points at those structures, at 600 eV and with harder PAW datasets for most non-metals, in r²SCAN+rVV10, r²SCAN, rev-vdW-DF2 and PBE0-D3(BJ), of which the last three may prefer other structures. The top and the products were also tried as a triplet and with opposed spins, in r²SCAN+rVV10.", "cells": "The film is modelled by 6 periodic cells, with no surface, which were chosen from 8 for a low energy, a wide gap and few dangling bonds. First the learned potential PET-MAD-S 1.6 quenched them from the melt at a median of about 70 K/ps, with springs to keep hot anions from pairing. r²SCAN, in an earlier build of our DFT code, then aged each by keeping whichever of over 100 local disturbances lowered it, and r²SCAN+rVV10 relaxed it to zero stress. This record uses 3 of them, with their atoms relaxed again in VASP.", "atoms_in_a_cell": {"Ca": 11, "Mg": 11, "O": 66, "Si": 22}, "check_against_measurements": "These reactions missed our check against the literature, which is thin, and covers only H₂O and H₂ at Si–O, Ge–O, Si–Si and Si–N. With zero-point energies, r²SCAN+rVV10's lowest energies of reaction were 0.5 to 1.6 eV under four measured enthalpies, in silica, a sodium silicate and amorphous silicon, with one sign right. That mean error of 1.1 eV, or 530% of their size, misses both our first mark of 35% and the looser 0.3 eV that replaced it. Looking afterwards, we found each measured value between our lowest and typical ones, so these quickly made cells' most strained bonds are probably weaker than those that such measurements see. Only two of three measured orders were right, as H₂ came out harder to free from silicon than from its nitride. Two barriers met their mark of 25% on average, which says little: H₂'s release from silicon was 36% too high, and SiO₂'s typical barrier for H₂O matched a value that a model only extrapolates from the growth of cracks.", "known_errors": "In 14 such reactions of small molecules, all four functionals put the top too low against CCSD(T), by 0.16 to 0.23 eV on average (12 to 18%). So their agreement doesn't bound the error, and a rate may be 10³ to 10⁴ times too high at 25 °C, though tunnelling would raise the true one. Their energies of reaction were 0.03 to 0.05 eV off (4 to 8%). At 26 bonds in films, none of them a sulphide or selenide, our second DFT code agreed in r²SCAN+rVV10 to about 0.01 eV (1 to 2%). So did a 2×2×2 mesh, but for In₂O₃ and silicon's Si–Si, where it was 0.05 to 0.08 eV higher (3 to 13%). The search can miss the molecule's lowest pose near a bond, which leaves a barrier too low. The rest is by the learned potential. In a cell twice as wide, tops moved by 0.05 eV on average (3%) and products by 0.08 eV (13%), mostly down. The choice of random bonds leaves a typical value unsure by about 0.2 eV (11% of a top, and 27% of an energy of reaction), and a lowest value depends on these cells' few most strained bonds. The search is less sure in a film with a metal. In three of six such cases, twice the effort found a top or products 0.3 to 0.4 eV lower (about half the lowest values' mean size). It moved medians by up to 0.4 eV (45% of their mean size) for H₂O, and by up to 1.9 eV (160%) for HBr in Al₂O₃, so a large molecule's typical values in a dense film mean little.", "definitions": "The molecule H–Y splits across one of the film's bonds M–X, to give M–Y and X–H. Here M is Ca, X is O, and Y is the molecule's O. At a metal, Y usually ends among several cations, of which M is only one and needn't be the nearest, so a film's different bonds can give much the same products. Energies over the free gas include the strain of making room in a cell of fixed volume, which a surface would spare, and which can outweigh the bonds' own energies in a dense film or for a large molecule. The molecule reacts alone, inside the film. A second molecule, a surface, a charge or a radical can lower the barrier greatly. Other reactions, as where H goes to an atom that isn't bonded to M, weren't searched, and may be easier or end lower. These products too may lie lower once they have moved further apart. The top is the path's highest saddle, and the barrier counts from the lowest minimum found before it, which is usually the intact molecule near the bond or bound to M. Its way through the film to that minimum isn't included, and may be the slower step. The potential also proposed other forms of the molecule and of the products near the path's two ends, and the ways between those and the path weren't followed. The energy of reaction is that of the products' lowest form found. Where the film relaxed lower once the gas was taken away, energies count from that. Rates are for one bond, by harmonic transition-state theory, with no tunnelling or back reaction. Only the molecule, M, X and X's own H vibrate, none more softly than 60 cm⁻¹. A prefactor goes with the barrier as given, and so holds the zero-point term. The rate at 1 bar is the rate once there times the chance that a molecule is there, in equilibrium with an ideal gas, and free energies have each gas at 1 bar. The film needn't last at these temperatures.", "search": "The cells have 190 such bonds. The potential searched 24 at random, and 24 more whose tops or products were their cell's lowest in a quicker look at the rest. At the random ones it found a saddle at 13, products that didn't last at 6, other bonds reacting too or instead at 2, no path at 2 and the molecule falling apart once it was put there at 1. Those counts aren't DFT's. At each bond with a barrier the potential then tried eight more poses of the intact molecule, and any in which the film had moved far or settled was passed over. DFT relaxed the lowest if it looked likely to add at least 0.08 eV and a tenth to the barrier, beyond any lasting change of the film at the path's start. ", "summary_eV": {"the lowest top over the free gas": {"r²SCAN+rVV10": -0.56, "r²SCAN": -0.33, "rev-vdW-DF2": -0.25, "PBE0-D3(BJ)": -0.47, "note": "Of the 5 bonds studied, the molecule falls apart with no barrier once it's put there at 1. The lowest start with no barrier lies about 0.7 eV over the free gas, in r²SCAN+rVV10."}, "the barrier at the bond with the lowest top": {"r²SCAN+rVV10": 0.26, "r²SCAN": 0.27, "rev-vdW-DF2": 0.23, "PBE0-D3(BJ)": 0.31, "note": "Of the 5 bonds studied, the molecule falls apart with no barrier once it's put there at 1."}, "the lowest energy of reaction": {"r²SCAN+rVV10": -1.24, "r²SCAN": -0.99, "rev-vdW-DF2": -0.92, "PBE0-D3(BJ)": -1.07}, "a typical top over the free gas": {"r²SCAN+rVV10": 1.06, "r²SCAN": 1.29, "rev-vdW-DF2": 1.24, "PBE0-D3(BJ)": 1.16, "note": "It's over 2 bonds. The potential found a path of this reaction's own at only 14 of 24 random bonds. Of the 3 typical bonds studied, the molecule falls apart with no barrier once it's put there at 1. M and X stay bonded at 2 of them."}, "a typical barrier": {"note": "None is given at a metal, where it would mostly measure dragging a bound molecule from another cation to a crowded bond."}, "a typical energy of reaction": {"r²SCAN+rVV10": 0.41, "r²SCAN": 0.65, "rev-vdW-DF2": 0.61, "PBE0-D3(BJ)": 0.52, "note": "It's over 3 bonds. The potential found a path of this reaction's own at only 14 of 24 random bonds. M and X stay bonded at 2 of them."}}, "methods_agree_on": {"the sign of the lowest energy of reaction": true, "the sign of a typical energy of reaction": true, "the order of the bonds' tops": true, "the order of their energies of reaction": true}, "bonds": [{"cell": 1, "atoms_M_and_X": [5, 74], "chosen_for": "a low top and low products", "outcome": "The path has one saddle. With the rest of the film held, the reacting atoms have no unstable vibration at the top, so their softest stands in for it, and any rate is rougher.", "over_the_free_gas_and_the_bare_film_eV": {"before the top": {"r²SCAN+rVV10": -0.82, "r²SCAN": -0.61, "rev-vdW-DF2": -0.48, "PBE0-D3(BJ)": -0.78}, "top": {"r²SCAN+rVV10": -0.56, "r²SCAN": -0.33, "rev-vdW-DF2": -0.25, "PBE0-D3(BJ)": -0.47}, "products": {"r²SCAN+rVV10": -1.24, "r²SCAN": -0.99, "rev-vdW-DF2": -0.92, "PBE0-D3(BJ)": -1.07}}, "barrier_eV": {"r²SCAN+rVV10": 0.26, "r²SCAN": 0.27, "rev-vdW-DF2": 0.23, "PBE0-D3(BJ)": 0.31}, "r²SCAN+rVV10": {"zero-point_energies_to_add_eV": {"before the top": 0.09, "top": 0.07, "products": 0.13}, "bare_film": {"M's_neighbours_Å": "O 2.23, O 2.28, O 2.38, O 2.45, O 2.77", "X's_neighbours_Å": "Si 1.62, Mg 1.91, Ca 2.45", "angles_at_X_from_M_degrees": [98, 137], "distances_Å": {"M–X": 2.45}, "Bader_charges": {"M": 1.66, "X": -1.62}, "gap_at_Γ_eV": {"r²SCAN+rVV10": 4.73, "PBE0-D3(BJ)": 6.69}}, "before the top": {"distances_Å": {"M–X": 2.81, "M–Y": 2.3, "Y–H": 1.0, "X–H": 1.63}, "Bader_charges": {"M": 1.63, "X": -1.6, "Y": -1.38, "H": 0.63}, "Y's_neighbours_Å": "H 1.00, H 1.06, Ca 2.30, Ca 2.35", "other_bonds_changed": {"made": {"Ca–O": 1, "Ca(M)–O": 1, "Ca–O(Y)": 1}, "parted": {"Ca–O": 3, "Mg–O": 1}}, "gap_at_Γ_eV": {"r²SCAN+rVV10": 4.68, "PBE0-D3(BJ)": 6.66}}, "top": {"distances_Å": {"M–X": 3.16, "M–Y": 2.25, "Y–H": 1.37, "X–H": 1.06}, "Bader_charges": {"M": 1.62, "X": -1.53, "Y": -1.42, "H": 0.64}, "other_bonds_changed": {"made": {"Ca–O": 1, "Ca(M)–O": 1, "Ca–O(Y)": 1}, "parted": {"Ca–O": 2, "Mg–O": 1}}, "gap_at_Γ_eV": {"r²SCAN+rVV10": 4.69, "PBE0-D3(BJ)": 6.65}}, "products": {"distances_Å": {"M–X": 3.27, "M–Y": 2.24, "Y–H": 3.03, "X–H": 0.98}, "Bader_charges": {"M": 1.62, "X": -1.52, "Y": -1.44, "H": 0.68}, "Y's_neighbours_Å": "H 0.99, Mg 2.07, Ca 2.24, Ca 2.47", "other_bonds_changed": {"made": {"Ca–O": 1, "Ca(M)–O": 1, "Ca–O(Y)": 1, "Mg–O(Y)": 1}, "parted": {"Ca–O": 2, "Mg–O": 1}}, "gap_at_Γ_eV": {"r²SCAN+rVV10": 4.64, "PBE0-D3(BJ)": 6.6}}, "atoms_about_M_at_the_top_Å": "Ca(M) 0.00 0.00 0.00; O -1.36 1.55 0.82; O(Y) -0.89 -2.05 0.23; O 1.54 0.05 -1.71; O -1.57 0.18 -1.76; H(H) 0.30 -2.44 -0.33; O 0.49 2.30 -0.90; H -1.45 -1.98 1.05; O 1.77 -1.23 1.74; Si 1.54 1.64 -1.89; O(X) 1.25 -2.84 -0.59; Mg 1.13 -3.25 1.31; O -2.72 -2.13 2.01; O 0.73 -2.77 -3.11; Ca -2.78 -3.09 -0.85; Si 0.90 -3.80 -1.88; O -0.61 -4.44 -1.54; O -2.00 -4.72 0.76; O 0.62 -5.36 0.62; O 2.08 -4.86 -2.10", "rates": {"25 °C": {"log10_prefactor_per_s": 13.1, "log10_rate_once_there_per_s": 8.6, "log10_rate_at_1_bar_per_s": 8.6, "its_range_over_the_methods": [7.8, 8.6], "free_energy_of_reaction_eV": -0.64}, "400 °C": {"log10_prefactor_per_s": 12.9, "log10_rate_once_there_per_s": 11.0, "log10_rate_at_1_bar_per_s": 8.0, "its_range_over_the_methods": [5.6, 8.0], "free_energy_of_reaction_eV": 0.01}, "900 °C": {"log10_prefactor_per_s": 12.9, "log10_rate_once_there_per_s": 11.8, "log10_rate_at_1_bar_per_s": 6.4, "its_range_over_the_methods": [5.0, 6.4], "free_energy_of_reaction_eV": 0.85}}}}, {"cell": 2, "atoms_M_and_X": [2, 54], "chosen_for": "a low top", "outcome": "The path has one saddle. The barrier counts from another minimum of the molecule's, which lies 0.22 eV under the path's start. The molecule rests on another atom than M, and the barrier includes its move from there, where it may split more easily. M and X stay bonded in the products.", "over_the_free_gas_and_the_bare_film_eV": {"before the top": {"r²SCAN+rVV10": -1.08, "r²SCAN": -0.83, "rev-vdW-DF2": -0.86, "PBE0-D3(BJ)": -0.94}, "top": {"r²SCAN+rVV10": -0.56, "r²SCAN": -0.32, "rev-vdW-DF2": -0.33, "PBE0-D3(BJ)": -0.45}, "products": {"r²SCAN+rVV10": -1.01, "r²SCAN": -0.77, "rev-vdW-DF2": -0.76, "PBE0-D3(BJ)": -0.92}}, "barrier_eV": {"r²SCAN+rVV10": 0.52, "r²SCAN": 0.51, "rev-vdW-DF2": 0.52, "PBE0-D3(BJ)": 0.49}, "r²SCAN+rVV10": {"zero-point_energies_to_add_eV": {"before the top": 0.12, "top": 0.02, "products": 0.11}, "top's_imaginary_wavenumber_with_the_rest_of_the_film_held_per_cm": 464, "bare_film": {"M's_neighbours_Å": "O 2.24, O 2.25, O 2.30, O 2.36, O 2.44", "X's_neighbours_Å": "Si 1.60, Mg 1.90, Ca 2.24", "angles_at_X_from_M_degrees": [99, 107], "distances_Å": {"M–X": 2.24}, "Bader_charges": {"M": 1.61, "X": -1.6}, "gap_at_Γ_eV": {"r²SCAN+rVV10": 4.63, "PBE0-D3(BJ)": 6.59}}, "before the top": {"distances_Å": {"M–X": 2.29, "M–Y": 5.74, "Y–H": 1.03, "X–H": 3.17}, "Bader_charges": {"M": 1.61, "X": -1.6, "Y": -1.38, "H": 0.67}, "Y's_neighbours_Å": "H 0.97, H 1.03, Mg 2.06, Mg 2.16", "other_bonds_changed": {"made": {"Mg–O(Y)": 2}}, "gap_at_Γ_eV": {"r²SCAN+rVV10": 4.68, "PBE0-D3(BJ)": 6.64}}, "top": {"distances_Å": {"M–X": 2.43, "M–Y": 2.28, "Y–H": 1.38, "X–H": 1.11}, "Bader_charges": {"M": 1.62, "X": -1.53, "Y": -1.4, "H": 0.63}, "other_bonds_changed": {"made": {"Ca–O(Y)": 1}, "parted": {"Ca–O": 1}}, "gap_at_Γ_eV": {"r²SCAN+rVV10": 4.72, "PBE0-D3(BJ)": 6.7}}, "products": {"distances_Å": {"M–X": 2.41, "M–Y": 2.24, "Y–H": 2.98, "X–H": 1.0}, "Bader_charges": {"M": 1.61, "X": -1.55, "Y": -1.42, "H": 0.69}, "Y's_neighbours_Å": "H 0.98, Ca 2.24, Ca 2.34, Ca 2.38", "other_bonds_changed": {"made": {"Ca–O(Y)": 2}}, "gap_at_Γ_eV": {"r²SCAN+rVV10": 4.7, "PBE0-D3(BJ)": 6.66}}, "atoms_about_M_at_the_top_Å": "Ca(M) 0.00 0.00 0.00; H(H) 0.88 -2.06 0.05; O -0.34 1.02 -1.97; O(Y) 0.47 -1.85 -1.25; O 0.04 0.26 2.28; O -1.82 -1.45 0.39; O(X) 1.46 -1.70 0.92; O 2.45 0.13 -0.64; Si 2.81 -1.28 0.05; H 0.92 -2.60 -1.75; Ca 1.77 0.03 -2.88; Mg 1.23 -1.42 2.85; Ca -1.52 -3.00 -1.40; O 3.36 -2.51 -0.77; O 3.97 -1.12 1.22; O 0.61 -3.98 1.82; O 1.36 -3.75 -2.62", "rates": {"25 °C": {"log10_prefactor_per_s": 14.4, "log10_rate_once_there_per_s": 5.6, "log10_rate_at_1_bar_per_s": 5.6, "its_range_over_the_methods": [5.6, 6.1], "free_energy_of_reaction_eV": -0.44}, "400 °C": {"log10_prefactor_per_s": 13.6, "log10_rate_once_there_per_s": 9.6, "log10_rate_at_1_bar_per_s": 8.6, "its_range_over_the_methods": [6.9, 8.6], "free_energy_of_reaction_eV": 0.22}, "900 °C": {"log10_prefactor_per_s": 13.3, "log10_rate_once_there_per_s": 11.0, "log10_rate_at_1_bar_per_s": 7.0, "its_range_over_the_methods": [5.9, 7.0], "free_energy_of_reaction_eV": 1.06}}}}, {"cell": 2, "atoms_M_and_X": [4, 31], "chosen_for": "being typical", "no_result": "r²SCAN+rVV10 gave no result here. Other bonds reacted."}, {"cell": 2, "atoms_M_and_X": [8, 64], "chosen_for": "being typical", "outcome": "Once put beside the bond, the molecule falls apart with no barrier. It was let go from a structure that the potential had relaxed with the molecule held together, which is no minimum, and which r²SCAN+rVV10 at 400 eV puts about 0.7 eV over the free gas. It then stops short of the products, which lie past saddles lower than that start.", "over_the_free_gas_and_the_bare_film_eV": {"products": {"r²SCAN+rVV10": 0.17, "r²SCAN": 0.41, "rev-vdW-DF2": 0.42, "PBE0-D3(BJ)": 0.26}}, "r²SCAN+rVV10": {"zero-point_energies_to_add_eV": {"products": 0.13}, "each_step's_start,_saddle_and_end_over_the_path's_start,_at_the_search's_settings,_eV": [[-0.26, -0.26, -0.43], [-0.43, -0.34, -0.35]], "bare_film": {"M's_neighbours_Å": "O 2.18, O 2.38, O 2.45, O 2.50, O 2.56, O 2.56, O 2.70", "X's_neighbours_Å": "Si 1.65, Mg 1.97, Ca 2.39, Ca 2.56", "angles_at_X_from_M_degrees": [92, 93, 96], "distances_Å": {"M–X": 2.56}, "Bader_charges": {"M": 1.64, "X": -1.63}, "gap_at_Γ_eV": {"r²SCAN+rVV10": 4.63, "PBE0-D3(BJ)": 6.59}}, "products": {"distances_Å": {"M–X": 3.73, "M–Y": 2.26, "Y–H": 3.37, "X–H": 0.99}, "Bader_charges": {"M": 1.62, "X": -1.52, "Y": -1.43, "H": 0.65}, "Y's_neighbours_Å": "H 0.97, Mg 2.01, Ca 2.26, Ca 2.42", "other_bonds_changed": {"made": {"Ca–O(Y)": 1, "Mg–O(Y)": 1, "Mg–O": 2}, "parted": {"Ca(M)–O": 1}}, "gap_at_Γ_eV": {"r²SCAN+rVV10": 4.61, "PBE0-D3(BJ)": 6.57}}, "atoms_about_M_in_the_products_Å": "Ca(M) 0.00 0.00 0.00; O -0.79 -1.91 -0.55; O(Y) 1.33 1.58 0.90; O 1.78 -1.07 -1.05; O -1.54 0.46 1.77; O -1.32 0.33 -2.01; O 0.63 -1.21 2.01; H 2.29 1.75 0.82; Mg 3.34 -0.06 -0.34; Si -1.74 1.98 2.33; Ca 1.73 0.57 3.05; Mg 0.63 3.45 0.64; O(X) -0.30 2.85 2.38; O 1.28 3.44 -1.23; O -2.64 2.62 1.16; O 3.59 0.43 1.48; H(H) -0.36 3.66 2.95; O -2.17 1.99 3.88; O 1.61 4.64 1.88; O -1.51 5.77 1.66; Ca -0.44 3.02 5.48; O -0.73 4.97 4.10; Si -1.92 5.53 3.19; Ca 1.52 5.75 3.95", "rates": {"25 °C": {"free_energy_of_reaction_eV": 0.77}, "400 °C": {"free_energy_of_reaction_eV": 1.42}, "900 °C": {"free_energy_of_reaction_eV": 2.26}}}}, {"cell": 3, "atoms_M_and_X": [4, 72], "chosen_for": "being typical", "outcome": "The path has one saddle. M and X stay bonded in the products.", "over_the_free_gas_and_the_bare_film_eV": {"before the top": {"r²SCAN+rVV10": -1.07, "r²SCAN": -0.83, "rev-vdW-DF2": -0.85, "PBE0-D3(BJ)": -0.97}, "top": {"r²SCAN+rVV10": 0.91, "r²SCAN": 1.17, "rev-vdW-DF2": 1.06, "PBE0-D3(BJ)": 1.06}, "products": {"r²SCAN+rVV10": 0.63, "r²SCAN": 0.88, "rev-vdW-DF2": 0.79, "PBE0-D3(BJ)": 0.77}}, "barrier_eV": {"r²SCAN+rVV10": 1.98, "r²SCAN": 1.99, "rev-vdW-DF2": 1.91, "PBE0-D3(BJ)": 2.03}, "r²SCAN+rVV10": {"zero-point_energies_to_add_eV": {"before the top": 0.11, "top": 0.09, "products": 0.11}, "top's_imaginary_wavenumber_with_the_rest_of_the_film_held_per_cm": 82, "bare_film": {"M's_neighbours_Å": "O 2.26, O 2.31, O 2.36, O 2.52, O 2.58, O 2.60", "X's_neighbours_Å": "Si 1.59, Mg 1.96, Ca 2.36", "angles_at_X_from_M_degrees": [104, 129], "distances_Å": {"M–X": 2.36}, "Bader_charges": {"M": 1.66, "X": -1.61}, "gap_at_Γ_eV": {"r²SCAN+rVV10": 4.42, "PBE0-D3(BJ)": 6.39}}, "before the top": {"distances_Å": {"M–X": 2.36, "M–Y": 2.68, "Y–H": 0.97, "X–H": 3.87}, "Bader_charges": {"M": 1.66, "X": -1.61, "Y": -1.38, "H": 0.64}, "Y's_neighbours_Å": "H 0.97, H 1.04, Mg 2.07, Ca 2.68", "other_bonds_changed": {"made": {"Mg–O(Y)": 1}}, "gap_at_Γ_eV": {"r²SCAN+rVV10": 4.53, "PBE0-D3(BJ)": 6.49}}, "top": {"distances_Å": {"M–X": 2.61, "M–Y": 2.32, "Y–H": 2.06, "X–H": 1.01}, "Bader_charges": {"M": 1.62, "X": -1.53, "Y": -1.42, "H": 0.68}, "other_bonds_changed": {"made": {"Mg–O(Y)": 1}}, "gap_at_Γ_eV": {"r²SCAN+rVV10": 4.27, "PBE0-D3(BJ)": 6.24}}, "products": {"distances_Å": {"M–X": 2.67, "M–Y": 2.39, "Y–H": 3.12, "X–H": 1.01}, "Bader_charges": {"M": 1.63, "X": -1.53, "Y": -1.46, "H": 0.67}, "Y's_neighbours_Å": "H 0.98, Mg 2.03, Mg 2.13, Ca 2.39", "other_bonds_changed": {"made": {"Mg–O(Y)": 2}}, "gap_at_Γ_eV": {"r²SCAN+rVV10": 4.25, "PBE0-D3(BJ)": 6.21}}, "atoms_about_M_at_the_top_Å": "Ca(M) 0.00 0.00 0.00; O 1.94 -0.73 0.78; O(Y) 1.15 1.92 0.62; O 0.19 1.50 -1.78; O -0.20 -0.87 -2.22; H 1.04 2.15 -0.32; H(H) -0.76 1.91 1.40; O -1.29 -2.07 0.68; O(X) -1.68 1.52 1.29; O 0.43 0.78 2.90; Mg 2.20 0.85 2.08; Mg -2.06 0.35 3.03; Si -2.75 2.67 0.72; O -1.87 3.63 -0.24; Mg 3.64 2.16 -0.31; O -3.86 1.84 -0.10; Si 0.03 2.02 3.85; O -0.37 3.32 2.92; O 3.70 2.15 1.77; O -3.99 0.51 2.87; O 2.13 4.08 2.44; O -3.33 3.71 1.81", "rates": {"25 °C": {"log10_prefactor_per_s": 12.9, "log10_rate_once_there_per_s": -20.6, "log10_rate_at_1_bar_per_s": -20.6, "its_range_over_the_methods": [-21.5, -19.4], "free_energy_of_reaction_eV": 1.2}, "400 °C": {"log10_prefactor_per_s": 12.8, "log10_rate_once_there_per_s": -2.0, "log10_rate_at_1_bar_per_s": -3.0, "its_range_over_the_methods": [-4.8, -3.0], "free_energy_of_reaction_eV": 1.84}, "900 °C": {"log10_prefactor_per_s": 12.8, "log10_rate_once_there_per_s": 4.3, "log10_rate_at_1_bar_per_s": 0.3, "its_range_over_the_methods": [-0.8, 0.3], "free_energy_of_reaction_eV": 2.66}}}}, {"cell": 3, "atoms_M_and_X": [5, 80], "chosen_for": "being typical", "outcome": "The path has one saddle. The barrier counts from another minimum of the molecule's, which lies 0.33 eV under the path's start. That minimum was found close by in another search, which may not be among these runs. The molecule rests on another atom than M, and the barrier includes its move from there, where it may split more easily. M and X stay bonded in the products.", "over_the_free_gas_and_the_bare_film_eV": {"before the top": {"r²SCAN+rVV10": -1.07, "r²SCAN": -0.85, "rev-vdW-DF2": -0.85, "PBE0-D3(BJ)": -1.03}, "top": {"r²SCAN+rVV10": 1.2, "r²SCAN": 1.42, "rev-vdW-DF2": 1.42, "PBE0-D3(BJ)": 1.26}, "products": {"r²SCAN+rVV10": 0.43, "r²SCAN": 0.66, "rev-vdW-DF2": 0.63, "PBE0-D3(BJ)": 0.54}}, "barrier_eV": {"r²SCAN+rVV10": 2.27, "r²SCAN": 2.28, "rev-vdW-DF2": 2.27, "PBE0-D3(BJ)": 2.29}, "r²SCAN+rVV10": {"zero-point_energies_to_add_eV": {"before the top": 0.12, "top": 0.08, "products": 0.08}, "top's_imaginary_wavenumber_with_the_rest_of_the_film_held_per_cm": 686, "bare_film": {"M's_neighbours_Å": "O 2.26, O 2.27, O 2.27, O 2.28, O 2.35, O 2.49", "X's_neighbours_Å": "Si 1.59, Ca 2.27, Ca 2.33", "angles_at_X_from_M_degrees": [117, 135], "distances_Å": {"M–X": 2.27}, "Bader_charges": {"M": 1.62, "X": -1.59}, "gap_at_Γ_eV": {"r²SCAN+rVV10": 4.42, "PBE0-D3(BJ)": 6.39}}, "before the top": {"distances_Å": {"M–X": 2.28, "M–Y": 4.95, "Y–H": 0.98, "X–H": 3.67}, "Bader_charges": {"M": 1.62, "X": -1.59, "Y": -1.38, "H": 0.67}, "Y's_neighbours_Å": "H 0.98, H 1.01, Ca 2.43, Ca 2.52", "other_bonds_changed": {"made": {"Ca–O(Y)": 2}}, "gap_at_Γ_eV": {"r²SCAN+rVV10": 4.47, "PBE0-D3(BJ)": 6.45}}, "top": {"distances_Å": {"M–X": 3.15, "M–Y": 2.35, "Y–H": 2.15, "X–H": 0.96}, "Bader_charges": {"M": 1.6, "X": -1.45, "Y": -1.38, "H": 0.62}, "other_bonds_changed": {"made": {"Ca–O": 1, "Ca–O(Y)": 1}, "parted": {"Ca–O": 2}}, "gap_at_Γ_eV": {"r²SCAN+rVV10": 4.51, "PBE0-D3(BJ)": 6.5}}, "products": {"distances_Å": {"M–X": 2.43, "M–Y": 2.36, "Y–H": 3.39, "X–H": 1.03}, "Bader_charges": {"M": 1.63, "X": -1.51, "Y": -1.37, "H": 0.64}, "Y's_neighbours_Å": "H 0.96, Ca 2.20, Ca 2.36", "other_bonds_changed": {"made": {"Ca–O(Y)": 1}, "parted": {"Ca–O": 1}}, "gap_at_Γ_eV": {"r²SCAN+rVV10": 4.0, "PBE0-D3(BJ)": 5.96}}, "atoms_about_M_at_the_top_Å": "Ca(M) 0.00 0.00 0.00; O -0.58 -0.35 2.06; O 1.50 1.38 0.97; O -2.02 -0.83 -0.63; H(H) 0.24 -0.71 -2.17; O(Y) 0.71 1.35 -1.78; O 0.55 -2.25 -0.39; O -1.00 2.21 0.62; H 0.16 2.10 -2.03; Si 0.49 2.63 1.29; O(X) 0.81 -1.08 -2.85; O -2.21 1.94 -1.67; Si -2.47 -1.75 -1.90; Ca 2.62 2.28 -0.90; Si 2.44 -1.02 -2.68; Si 1.68 -3.24 -0.96; O 3.26 0.16 -2.00; O 2.81 -2.42 -1.89; O -1.89 -1.57 -3.42; Ca -0.45 -0.14 -4.50; O -0.68 3.31 -3.37; O 2.77 -1.18 -4.25", "rates": {"25 °C": {"log10_prefactor_per_s": 13.6, "log10_rate_once_there_per_s": -24.7, "log10_rate_at_1_bar_per_s": -24.7, "its_range_over_the_methods": [-25.1, -24.7], "free_energy_of_reaction_eV": 0.95}, "400 °C": {"log10_prefactor_per_s": 13.6, "log10_rate_once_there_per_s": -3.3, "log10_rate_at_1_bar_per_s": -4.5, "its_range_over_the_methods": [-6.2, -4.5], "free_energy_of_reaction_eV": 1.57}, "900 °C": {"log10_prefactor_per_s": 13.8, "log10_rate_once_there_per_s": 4.0, "log10_rate_at_1_bar_per_s": -0.2, "its_range_over_the_methods": [-1.2, -0.2], "free_energy_of_reaction_eV": 2.35}}}}], "run_times": ["r²SCAN+rVV10 relaxation of the film alone, in VASP, 3 runs (110 atoms): 243 to 399 s each on 16 vCPUs (Intel Xeon).", "a search for the reaction's paths with the learned potential PET-MAD and D3(BJ), 3 runs (113 atoms): 4,670 to 8,087 s each on 8 vCPUs (AMD EPYC, Intel Xeon).", "r²SCAN+rVV10 search for the saddle and its two sides, in VASP, with the learned potential PET-MAD choosing the steps, 6 runs (113 atoms): 1,073 to 6,599 s each on 16 vCPUs (AMD EPYC, Intel Xeon).", "r²SCAN+rVV10 relaxation of the products, in VASP, with the learned potential PET-MAD choosing the steps, 6 runs (113 atoms): 176 to 312 s each on 16 vCPUs (AMD EPYC).", "r²SCAN+rVV10 relaxation of the film once the gas is taken out, in VASP, with the learned potential PET-MAD choosing the steps, 5 runs (110 atoms): 475 to 632 s each on 16 vCPUs (AMD EPYC, Intel Xeon).", "a search for the molecule's other poses with the learned potential PET-MAD and D3(BJ), 4 runs (113 atoms): 109 to 135 s each on 4 vCPUs (AMD EPYC).", "single points in r²SCAN+rVV10, then rev-vdW-DF2, then r²SCAN, then PBE0-D3(BJ), in VASP, 17 runs (3 to 113 atoms): 158 to 2,592 s each on 16 vCPUs (AMD EPYC, Intel Xeon).", "r²SCAN+rVV10 vibrations of the reacting atoms, by finite differences, in VASP, 18 runs (110 to 113 atoms): 579 to 2,237 s each on 16 vCPUs (AMD EPYC, Intel Xeon).", "r²SCAN+rVV10 single points with no spin, opposed spins and as a triplet, in VASP, 9 runs (113 atoms): 682 to 1,935 s each on 16 vCPUs (AMD EPYC, Intel Xeon).", "r²SCAN+rVV10 relaxation of the intact molecule, in VASP, with the learned potential PET-MAD choosing the steps (113 atoms): 217 s on 16 vCPUs (AMD EPYC).", "r²SCAN+rVV10 relaxation and vibrations of the free gas, in VASP (3 atoms): 507 s on 16 vCPUs (Intel Xeon)."]}